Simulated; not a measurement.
{"formula": "Pd3PtAu2", "space_group": "P4/mmm", "property": "orbital make-up of the electronic states", "method": {"name": "r²SCAN, with Löwdin's projections of the states", "program": "our DFT code", "known_error": "In our tests on 61 crystals, our DFT code and VASP agreed within 0.05 eV on a centre and 1 point on a share nine times in ten, but another choice of orbitals often changes a share by 10 to 60% of itself, and typically moves a centre by 0.1 eV, or by 0.3 for an early metal's d and 0.7 for a metal's p."}, "notes": ["Our DFT code projects the states on free atoms' orbitals, made orthogonal by Löwdin's method, and our own script averages over energy, so counts and shares are approximate.", "A shell's centre is the mean energy of the middle 80% of its filled states, over all its element's atoms, and its marks are the means around their 10% and 90% points. Its count includes its share of the bonds, so a formally empty shell has one too.", "Energies are from the Fermi level, and states are counted down to −12 eV. A shell may have gaps between its marks, so its centre is a mean and needn't be a level. Weight in a distant band can pull a mark far out, and the centre too.", "Densities of states are of both spins, and are converged to about 5%, except beside narrow peaks and in dips. Those at the Fermi level are averaged over about 0.1 eV, so beside a steep edge they take in its tail.", "The rest of the states lies in shells that aren't named, such as most elements' outer s, or in no orbital, as between the atoms. Most metals' empty p shells aren't projected on, so their neighbours' counts and shares take in part of that weight.", "These states are calculated without spin–orbit coupling, which would split Au 5d and Pt 5d.", "The remaining notes are on the crystal's structure and ground state.", "The magnetic orders were compared without spin–orbit coupling, which is strong on Pt, and can change which is lowest."], "caution": "The crystal's structure or ground state is in some doubt; see the notes after the results.", "structure": {"cell": {"a": 2.818, "c": 11.944}, "sites": [["Pd", "1a", 0, 0, 0], ["Pd", "2g", 0, 0, 0.34], ["Pt", "1d", 0.5, 0.5, 0.5], ["Au", "2h", 0.5, 0.5, 0.1694]], "relaxed_in": "r²SCAN", "starting_structure": "a calculated one from the Alexandria database"}, "values": {"filled_shells": {"Pd 4d": {"electrons_per_atom": 9.3, "centre_eV": -2.35, "lower_mark_eV": -5.0, "upper_mark_eV": -0.6}, "Pt 5d": {"electrons_per_atom": 8.9, "centre_eV": -3.05, "lower_mark_eV": -5.3, "upper_mark_eV": -0.5}, "Au 5d": {"electrons_per_atom": 9.7, "centre_eV": -4.05, "lower_mark_eV": -5.8, "upper_mark_eV": -1.5}}, "states_at_the_fermi_level_per_eV_per_atom": 0.73, "mean_states_per_eV_per_atom_in_ranges_from_the_fermi_level": {"−1.5 to 0 eV": 1.59, "−0.3 to 0 eV": 1.09, "0 to 0.3 eV": 0.76, "0 to 1.5 eV": 0.38}, "shares_at_the_fermi_level_percent": {"Pd 4d": 54, "Pt 5d": 29, "Au 5d": 6, "the rest": 11}, "states_at_the_fermi_level_per_eV_per_atom_of_its_element": {"Pd 4d": 0.79, "Pt 5d": 1.27, "Au 5d": 0.14}}, "ground_state": {"method": "r²SCAN", "program": "our DFT code", "energy_above_hull_meV_per_atom": 22, "magnetic_order": "ferromagnetic", "kind_of_order_is_decided_in_this_method": false}, "notes_on_the_results": {"notes": ["Within 1.5 eV of the Fermi level the density of states, per eV and atom and averaged over about 0.1 eV, is highest (1.88) at −0.60 eV. Within 1.5 eV of the Fermi level it is lowest (0.25) at the upper end of that range.", "The remaining notes are on the crystal's structure and ground state.", "The magnetic order is undecided, since the lowest states are too close to rank with confidence. DFT often gives a metal weak moments that the real one lacks, so this one's may not be real.", "Spin–orbit coupling takes the ground state's density of states at the Fermi level from 0.73 to 0.89 per eV per atom. So large a change may come from a sharp peak, and is then unreliable.", "Spin–orbit coupling takes the ground state's largest spin moment from 0.37 to 0.24 μB."]}, "run_times": {"this_property": ["Our DFT code, r²SCAN single point with density of states, 2 runs (6 atoms, 3,174-point k-mesh for the density of states, spin-polarised): 14 s (507 k-points) and 39 s (1,805 k-points) on 16 vCPUs (AMD EPYC)."]}}